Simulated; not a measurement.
{"formula": "NiCu", "space_group": "Cm", "property": "electric field gradients and quadrupole couplings", "method": {"name": "r²SCAN", "program": "our DFT code", "known_error": "In our tests on 74 crystals, none a known magnet or with a U, 83 quadrupole couplings lay typically 10% from the measured ones, but small ones can be far off, and in four salts with nearly degenerate d orbitals Fe's Mössbauer splittings were mostly 1.6 to 3 times too large."}, "notes": ["The gradients are for atoms at rest. Vzz is the tensor's principal value of largest size. A coupling is the size of eQVzz/h, for the isotope's tabulated quadrupole moment Q (Stone, IAEA, INDC(NDS)-0833, 2021). A site's number counts its element's sites in the structure's order.", "The gradients are those of the magnetic state, whose order, uneven filling of the orbitals or slight distortion can give a site a gradient or an asymmetry that the structure's symmetry forbids. Where it makes a site's atoms differ, the largest is given. An NQR line leaves out the hyperfine field of that order, which would split it.", "The remaining notes are on the crystal's structure and ground state.", "r²SCAN can give a metal moments that are too large, or that the real one lacks, and can choose the wrong order."], "caution": "Some of these results are doubtful; see the notes after them.", "structure": {"cell": {"a": 9.322, "b": 2.478, "c": 5.893, "beta": 105.48}, "sites": [["Ni", "2a", 0, 0, 0], ["Ni", "2a", 0.0546, 0, 0.6107], ["Ni", "2a", 0.3972, 0, 0.2777], ["Cu", "2a", 0.3348, 0, 0.6661], ["Cu", "2a", 0.6703, 0, 0.3323], ["Cu", "2a", 0.7232, 0, 0.9448]], "relaxed_in": "r²SCAN", "starting_structure": "a calculated one from the Alexandria database"}, "values": {"sites": {"Ni1": {"Vzz_1e21_V_per_m2": -4.19, "asymmetry": 0.32, "isotope": "61Ni", "quadrupole_coupling_size_MHz": 16.4, "highest_NQR_line_MHz": 8.34}, "Ni2": {"Vzz_1e21_V_per_m2": -3.24, "asymmetry": 0.27, "isotope": "61Ni", "quadrupole_coupling_size_MHz": 12.7, "highest_NQR_line_MHz": 6.42}, "Ni3": {"Vzz_1e21_V_per_m2": 2.82, "asymmetry": 0.98, "isotope": "61Ni", "quadrupole_coupling_size_MHz": 11.0, "highest_NQR_line_MHz": 6.34}, "Cu1": {"Vzz_1e21_V_per_m2": -0.52, "asymmetry": 0.61, "Vzz_axis": "along a (towards a neighbouring Ni)", "isotope": "63Cu", "quadrupole_coupling_size_MHz": 2.77, "highest_NQR_line_MHz": 1.47}, "Cu2": {"Vzz_1e21_V_per_m2": 0.63, "asymmetry": 0.85, "Vzz_axis": "along b (towards a neighbouring Cu)", "isotope": "63Cu", "quadrupole_coupling_size_MHz": 3.36, "highest_NQR_line_MHz": 1.87}, "Cu3": {"Vzz_1e21_V_per_m2": -0.63, "asymmetry": 0.78, "Vzz_axis": "towards a neighbouring Ni", "isotope": "63Cu", "quadrupole_coupling_size_MHz": 3.36, "highest_NQR_line_MHz": 1.85}}}, "ground_state": {"method": "r²SCAN", "program": "our DFT code", "energy_above_hull_meV_per_atom": 65, "magnetic_order": "antiferromagnetic", "kind_of_order_is_decided_in_this_method": false}, "notes_on_the_results": {"notes": ["By Löwdin's projections, Cu1's d orbitals hold 9.78 electrons, and dxy + dx²−y² − (dxz + dyz)/2 − dz² is 0.00, with z along the axis of Vzz; Cu2's d orbitals hold 9.77 electrons, and dxy + dx²−y² − (dxz + dyz)/2 − dz² is 0.00, with z along the axis of Vzz; Cu3's d orbitals hold 9.77 electrons, and dxy + dx²−y² − (dxz + dyz)/2 − dz² is 0.00, with z along the axis of Vzz. These counts move charge from anions to cations, so they compare only between sites with like neighbours, and to about 0.03 electron. A positive imbalance makes Vzz more positive, but uneven p orbitals, which aren't counted, often outweigh it.", "The gradient at Ni1, Ni2 and Ni3 is less sure than the known error says. In our repeats of gradients over 0.3 × 10²¹ V/m² that passed our other checks, our DFT code's and VASP's sizes differed by over a quarter at 17 of 48 sites of Ni and 12 of 44 of Ir, against 4% of all others.", "At Ni1, Ni2 and Ni3, a coarser mesh of k-points may change the gradient by up to a quarter, or by 0.04 × 10²¹ V/m² where it is small.", "Where the asymmetry is near 1, Vzz's sign and axis say little.", "The remaining notes are on the crystal's structure and ground state.", "Another structure of this formula, one from the Materials Project in space group R-3m, lies 26 meV per atom below the crystal.", "The magnetic order is undecided, since the lowest states are too close to rank with confidence."]}, "run_times": {"this_property": ["Our DFT code, r²SCAN single point with electric field gradients, 2 runs (12 atoms, spin-polarised): 2.1 min (672 k-points) and 3.3 min (1,404 k-points) on 16 vCPUs (AMD EPYC).", "Our DFT code, r²SCAN single point (12 atoms, 768 k-points, spin-polarised): 2.0 min on 16 vCPUs (AMD EPYC).", "Together these used 2.0 vCPU-hours."]}}